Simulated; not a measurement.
{"formula": "ErB2C2", "space_group": "P4/mbm", "property": "shifts of the vibrations at Γ with pressure", "method": {"name": "harmonic modes at Γ, from force constants by perturbation theory in r²SCAN, in cells with 2% less and more volume, with the shape and atoms relaxed", "program": "Our DFT code, with our own scripts for the modes and their slopes", "known_error": "In our only test on a metal, Sb, the slope was nearly twice the measured one, while in 14 insulators without moments, half of 62 measured slopes, all under 10 cm⁻¹ per GPa, were met within 0.4."}, "notes": ["A Grüneisen parameter is −d ln ν/d ln V, and a slope is that times the frequency over the bulk modulus, both at zero pressure and 0 K.", "In our tests, two codes' Grüneisen parameters differed by up to 0.15 for lines above 170 cm⁻¹, and mostly by up to 0.4 for those from 90 to 150, and none under 90 was compared. For a line near 90 cm⁻¹ that pressure softens fast, they were −5.9 and −4.4.", "In our tests on 20 non-magnetic metals in r²SCAN, 1.5 times the k-points along each axis changed the highest line's Grüneisen parameter by 3% or less in 18, and by 10 and 14% in the other two.", "The k-points can move a metal's low modes far: in our tests a denser mesh raised one by half in one metal, and made a large imaginary one real in another.", "Our tests of these vibrations against measurement had no crystal with a partly filled 4f shell in the core.", "The remaining notes are on the crystal's structure and ground state.", "Er is calculated as trivalent, with its 4f electrons held in the core, so their moment and levels are left out. Its PAW file is pslibrary's, regenerated with an added f projector that was set by agreement with VASP."], "caution": "Some of these results are doubtful; see the notes after them.", "values": {"highest_mode_slope_cm-1_per_GPa": 5.4, "highest_mode_gruneisen_parameter": 0.67, "least_gruneisen_parameter_of_modes_from_50_cm-1": -0.12, "modes": [{"frequency_cm-1": 113, "symmetry": "A1u", "allowed_in": "neither Raman nor infrared", "gruneisen_parameter": 2.5, "slope_cm-1_per_GPa": 1.6, "kinetic_energy_and_motion": "Er 100%"}, {"frequency_cm-1": 115, "symmetry": "Eu", "allowed_in": "infrared", "gruneisen_parameter": 2.2, "slope_cm-1_per_GPa": 1.5, "kinetic_energy_and_motion": "Er 100%"}, {"frequency_cm-1": 239, "symmetry": "Eu", "allowed_in": "infrared", "gruneisen_parameter": 2.34, "slope_cm-1_per_GPa": 3.3, "kinetic_energy_and_motion": "C 43%, B 35%, Er 21%"}, {"frequency_cm-1": 239, "symmetry": "B1u", "allowed_in": "neither Raman nor infrared", "gruneisen_parameter": 2.13, "slope_cm-1_per_GPa": 3.0, "kinetic_energy_and_motion": "C 66%, B 34%"}, {"frequency_cm-1": 244, "symmetry": "A2u", "allowed_in": "infrared", "gruneisen_parameter": 2.52, "slope_cm-1_per_GPa": 3.6, "kinetic_energy_and_motion": "C 49%, B 30%, Er 21%"}, {"frequency_cm-1": 370, "symmetry": "B1g", "allowed_in": "Raman", "gruneisen_parameter": 1.28, "slope_cm-1_per_GPa": 2.8, "kinetic_energy_and_motion": "C 66%, B 34%"}, {"frequency_cm-1": 404, "symmetry": "Eg", "allowed_in": "Raman", "gruneisen_parameter": 0.6, "slope_cm-1_per_GPa": 1.4, "kinetic_energy_and_motion": "C 90%"}, {"frequency_cm-1": 477, "symmetry": "Eg", "allowed_in": "Raman", "gruneisen_parameter": 0.18, "slope_cm-1_per_GPa": 0.5, "kinetic_energy_and_motion": "B 90%"}, {"frequency_cm-1": 568, "symmetry": "B1u", "allowed_in": "neither Raman nor infrared", "gruneisen_parameter": -0.12, "slope_cm-1_per_GPa": -0.4, "kinetic_energy_and_motion": "B 66%, C 34%"}, {"frequency_cm-1": 598, "symmetry": "A2u", "allowed_in": "infrared", "gruneisen_parameter": 0.2, "slope_cm-1_per_GPa": 0.7, "kinetic_energy_and_motion": "B 60%, C 40%"}, {"frequency_cm-1": 627, "symmetry": "A1g", "allowed_in": "Raman", "gruneisen_parameter": 0.09, "slope_cm-1_per_GPa": 0.3, "kinetic_energy_and_motion": "B 55%, C 45%"}, {"frequency_cm-1": 791, "symmetry": "A2g", "allowed_in": "neither Raman nor infrared", "gruneisen_parameter": 0.54, "slope_cm-1_per_GPa": 2.5, "kinetic_energy_and_motion": "B 83%, C 17%"}, {"frequency_cm-1": 810, "symmetry": "Eu", "allowed_in": "infrared", "gruneisen_parameter": 0.57, "slope_cm-1_per_GPa": 2.7, "kinetic_energy_and_motion": "C 71%, B 29%"}, {"frequency_cm-1": 850, "symmetry": "A2g", "allowed_in": "neither Raman nor infrared", "gruneisen_parameter": 1.1, "slope_cm-1_per_GPa": 5.5, "kinetic_energy_and_motion": "C 83%, B 17%; stretches B–C"}, {"frequency_cm-1": 924, "symmetry": "B1g", "allowed_in": "Raman", "gruneisen_parameter": 0.87, "slope_cm-1_per_GPa": 4.8, "kinetic_energy_and_motion": "B 66%, C 34%; stretches B–C"}, {"frequency_cm-1": 947, "symmetry": "Eu", "allowed_in": "infrared", "gruneisen_parameter": 0.85, "slope_cm-1_per_GPa": 4.8, "kinetic_energy_and_motion": "B 79%, C 21%; stretches B–C"}, {"frequency_cm-1": 970, "symmetry": "B2g", "allowed_in": "Raman", "gruneisen_parameter": 0.81, "slope_cm-1_per_GPa": 4.6, "kinetic_energy_and_motion": "B 73%, C 27%; stretches B–C"}, {"frequency_cm-1": 1186, "symmetry": "B2g", "allowed_in": "Raman", "gruneisen_parameter": 0.55, "slope_cm-1_per_GPa": 3.9, "kinetic_energy_and_motion": "C 73%, B 27%; stretches B–C"}, {"frequency_cm-1": 1204, "symmetry": "Eu", "allowed_in": "infrared", "gruneisen_parameter": 0.78, "slope_cm-1_per_GPa": 5.6, "kinetic_energy_and_motion": "C 53%, B 47%; stretches B–C"}, {"frequency_cm-1": 1356, "symmetry": "A1g", "allowed_in": "Raman", "gruneisen_parameter": 0.67, "slope_cm-1_per_GPa": 5.4, "kinetic_energy_and_motion": "C 55%, B 45%; stretches B–C"}], "bulk_modulus_GPa": 169, "percent_change_of_axes_for_1_percent_of_volume": {"a": 0.19, "c": 0.62}}, "structure": {"cell": {"a": 5.317, "c": 3.503}, "sites": [["Er", "2a", 0, 0, 0], ["B", "4h", 0.136, 0.636, 0.5], ["C", "4h", 0.3375, 0.8375, 0.5]], "relaxed_in": "r²SCAN", "starting_structure": "a measured one from the Crystallography Open Database"}, "ground_state": {"method": "r²SCAN", "program": "our DFT code", "energy_above_hull_meV_per_atom": 0, "magnetic_order_without_4f_moments": "none"}, "notes_on_the_results": {"notes": ["If it's really a metal, free electrons largely hide the infrared lines.", "A separate calculation of its harmonic spectrum, by frozen waves, found no imaginary mode at its own wavevectors."]}, "run_times": {"this_property": ["Our DFT code, r²SCAN relaxation in a fixed cell, 5 runs (10 atoms, 882 k-points): from 5 s (2 steps) to 13 s (4 steps) on 16 vCPUs, summing to 41 s.", "Our DFT code, r²SCAN DFPT Γ-point phonons with their ground state, 3 runs (10 atoms, 882 k-points): 2.9 to 4.2 min each on 16 vCPUs (Intel Xeon), summing to 11 min.", "Together these used 3.0 vCPU-hours."]}}